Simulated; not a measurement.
{"formula": "Co2CrGa", "space_group": "Fm-3m", "property": "phonon spectrum", "method": {"name": "harmonic phonons by finite displacements in r²SCAN", "program": "The DFT code for the forces and phonopy 4.13 for the interpolation, with our own scripts for the force constants and sums", "known_error": "In our tests on crystals that r²SCAN makes magnetic metals, the highest optical frequency at Γ, without any longitudinal shift, was typically 4% from the measured one and at worst 19% (12 crystals), but it gave a stable ferromagnet (hcp Co) a large imaginary mode in two programs."}, "notes": ["The force constants are from frozen waves at 6 distinct wavevectors, on a superlattice that is at least 11 Å across.", "The electrons are smeared by 0.15 eV, which weakens any anomaly that comes from the Fermi surface.", "The sums over the modes are given whether or not the crystal survives to each temperature, and leave out anharmonicity, thermal expansion, the electrons' part and the spins' part.", "The k-points can move a metal's low modes far: in our tests a denser mesh raised one by half in one metal, and made a large imaginary one real in another.", "An instability that the Fermi surface causes between the calculated wavevectors could be missed, as could a weak one to a uniform strain.", "The Debye temperature is that of a Debye spectrum with the same mean frequency, and can lie far from the usual one, which rests on the sound waves.", "The dispersion's lines are in the reciprocal axes of the conventional cell, and run from Γ up to the wave that doubles the primitive cell. A point with * is interpolated, which is least sure for the lowest branches, and can make a real mode imaginary.", "The remaining notes are on the crystal's structure and ground state.", "r²SCAN puts the magnetic metals Cr, Fe and Co too low in energy beside many of their compounds, so one that has been made can seem unstable, most of all where that element is among its competing phases.", "r²SCAN can give a metal moments that are too large, or that the real one lacks, and can choose the wrong order."], "caution": "The crystal's structure or ground state is in some doubt; see the notes after the results.", "values": {"has_imaginary_modes": false, "highest_frequency_cm-1": 300, "optical_frequencies_at_gamma_cm-1": [237, 237, 237, 240, 240, 240, 265, 265, 265], "frequencies_at_zone_boundary_cm-1": {"X": [124, 124, 184, 206, 206, 219, 219, 221, 231, 288, 300, 300], "L": [130, 130, 159, 159, 177, 194, 253, 262, 262, 264, 269, 269]}, "dispersion_cm-1": {"(ζ, 0, 0)": {"ζ = 0": [0, 0, 0, 237, 237, 237, 240, 240, 240, 265, 265, 265], "ζ = 1/4*": [61, 61, 74, 206, 206, 230, 235, 261, 261, 264, 265, 265], "ζ = 1/2": [116, 116, 143, 173, 173, 216, 226, 253, 253, 269, 284, 284], "ζ = 3/4*": [133, 133, 177, 177, 182, 217, 221, 238, 238, 281, 296, 296], "ζ = 1": [124, 124, 184, 206, 206, 219, 219, 221, 231, 288, 300, 300]}, "(ζ, ζ, 0)": {"ζ = 0": [0, 0, 0, 237, 237, 237, 240, 240, 240, 265, 265, 265], "ζ = 1/4*": [36, 84, 127, 188, 195, 232, 233, 257, 258, 266, 268, 270], "ζ = 1/2": [83, 141, 142, 186, 209, 219, 224, 238, 250, 274, 278, 285], "ζ = 3/4*": [116, 145, 170, 191, 204, 210, 219, 222, 260, 287, 289, 293], "ζ = 1": [124, 124, 184, 206, 206, 219, 219, 221, 231, 288, 300, 300]}, "(ζ, ζ, ζ)": {"ζ = 0": [0, 0, 0, 237, 237, 237, 240, 240, 240, 265, 265, 265], "ζ = 1/8*": [35, 35, 85, 205, 221, 221, 251, 251, 261, 262, 264, 264], "ζ = 1/4*": [72, 72, 154, 181, 200, 200, 248, 258, 258, 265, 265, 273], "ζ = 3/8*": [107, 107, 165, 176, 176, 205, 237, 261, 261, 268, 268, 272], "ζ = 1/2": [130, 130, 159, 159, 177, 194, 253, 262, 262, 264, 269, 269]}}, "density_of_states": {"bin_width_cm-1": 20, "percent_of_modes": [0, 0, 1, 1, 2, 4, 8, 6, 7, 11, 11, 11, 11, 14, 13]}, "mean_frequency_cm-1": 212, "mean_frequency_by_element_cm-1": {"Co": 208, "Cr": 233, "Ga": 198}, "debye_temperature_of_the_mean_frequency_K": 407, "widest_gap_cm-1": 0, "zero_point_energy_meV_per_atom": 39.4, "vibrational_free_energy_meV_per_atom": {"50 K": 39, "100 K": 37, "200 K": 24, "298 K": 1, "600 K": -111, "1000 K": -319}, "vibrational_entropy_J_per_K_mol_atoms": {"50 K": 1.2, "100 K": 6.4, "200 K": 18.1, "298 K": 26.8, "600 K": 43.4, "1000 K": 55.9}, "isochoric_heat_capacity_J_per_K_mol_atoms": {"50 K": 3.5, "100 K": 12.4, "200 K": 20.4, "298 K": 22.8, "600 K": 24.4, "1000 K": 24.7}, "isochoric_specific_heat_at_298_K_J_per_g_K": 0.38, "mean_on_site_force_constant_N_per_m": {"Co": 162, "Cr": 174, "Ga": 180}, "rms_displacement_along_one_axis_at_298_K_Å": {"Co": 0.069, "Cr": 0.065, "Ga": 0.069}, "rms_displacement_along_one_axis_at_0_K_Å": {"Co": 0.039, "Cr": 0.039, "Ga": 0.038}}, "structure": {"cell": {"a": 5.674}, "sites": [["Co", "8c", 0.25, 0.25, 0.25], ["Cr", "4a", 0, 0, 0], ["Ga", "4b", 0.5, 0.5, 0.5]], "relaxed_in": "r²SCAN", "starting_structure": "a measured one from the Crystallography Open Database"}, "ground_state": {"method": "r²SCAN", "program": "dft", "energy_above_hull_meV_per_atom": 35, "magnetic_order": "ferromagnetic"}, "notes_on_the_results": {"notes": ["The zone's boundary is listed only where a wave doubles the cell. The softest mode there has 48% of its kinetic energy on Co and 47% on Ga, and moves the atoms mostly across the wavevector. Ga moves furthest.", "The spectrum has no gap wider than 6 cm⁻¹.", "The forces are those of its calculated ferromagnetic order at 0 K.", "The remaining notes are on the crystal's structure and ground state.", "Its volume ends 7% smaller than in the measured structure from which it began, which is beyond the usual error."]}, "run_times": {"this_property": ["r²SCAN single point (4 atoms, 3,456 k-points, spin-polarised): 16 s on 4 vCPUs (AMD EPYC).", "r²SCAN single point, 11 runs (spin-polarised): from 42 s (4 atoms, 3,456 k-points) to 7.5 min (16 atoms, 864 k-points) on 16 vCPUs, summing to 33 min.", "phonopy, phonon spectrum and thermal properties from given force constants (4 atoms): 2 s on 4 vCPUs (AMD EPYC).", "phonopy, phonon density of states from given force constants (4 atoms): 2 s on 4 vCPUs (AMD EPYC).", "phonopy, phonon dispersion from given force constants (4 atoms): 1 s on 4 vCPUs (AMD EPYC).", "Together these used 8.8 vCPU-hours."]}}